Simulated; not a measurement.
{"formula": "LuSeI", "space_group": "Pmmn", "property": "spin–orbit splittings at the band edges", "method": {"name": "r²SCAN with spin–orbit coupling", "program": "dft", "known_error": "In our tests on 11 semiconductors with no atom heavier than tellurium, r²SCAN's split-off energies were typically 5% under the measured ones (in Carrier and Wei, arXiv:cond-mat/0403409), while its gaps are usually too narrow, and its spin splittings have had only one test against measurement (Sakano et al., arXiv:1205.3005)."}, "notes": ["The bands, and so the gap, were made self-consistent with spin–orbit coupling, with no atom moved.", "The crystal has an inversion, which with time reversal keeps every level twofold, so no band's spins are split.", "The remaining notes are on the crystal's structure and ground state.", "The gap in r²SCAN+rVV10 is typically 20 to 30% too narrow, by our tests.", "With spin–orbit coupling a gap in r²SCAN+rVV10 is usually too narrow, so it needn't be nearer the real one than the gap without."], "values": {"r²SCAN_gap_without_the_coupling_eV": 2.49, "r²SCAN_gap_with_the_coupling_eV": 2.27, "valence_top_at": "Γ", "conduction_bottom_at": "Γ", "valence_split_off_energy_eV": 0.73, "valence_spin_splitting_meV": 0, "valence_spin_splitting_coefficient_α_eV_Å": 0, "conduction_spin_splitting_meV": 0, "conduction_spin_splitting_coefficient_α_eV_Å": 0}, "structure": {"origin_choice": 2, "cell": {"a": 4.11, "b": 5.523, "c": 8.805}, "sites": [["Lu", "2a", 0.25, 0.25, 0.1227], ["Se", "2b", 0.25, 0.75, 0.0932], ["I", "2b", 0.25, 0.75, 0.6341]], "relaxed_in": "r²SCAN+rVV10", "starting_structure": "a calculated one, made by putting other elements into a structure from the Materials Project or the Crystallography Open Database and relaxing it with the learned potential PET-OMat"}, "ground_state": {"method": "r²SCAN+rVV10", "program": "dft", "energy_above_hull_meV_per_atom": 0, "magnetic_order": "none"}, "notes_on_the_results": {"notes": ["Without the coupling, the valence edge at Γ has three levels within 227 meV. With it, the second pair of levels there lies 129 meV lower than the first, and the third 813 meV lower. That fits one threefold level which the crystal field has split, with a split-off energy of 730 meV, though the levels' orbitals weren't examined.", "Without the coupling, the conduction edge isn't a threefold level that lies clear of the other bands, so it gets no split-off energy."]}, "run_times": {"this_property": ["r²SCAN single point, 2 runs (6 atoms): 7 s (48 k-points) and 18 s (180 k-points) on 4 vCPUs (Intel Xeon).", "r²SCAN single point with band energies, 2 runs (6 atoms, 48 k-points): 8 s (bands at 4 k-points) and 22 s (bands at 80 k-points) on 4 vCPUs (Intel Xeon).", "r²SCAN+SOC single point with band energies (6 atoms, 48 k-points, with a search for the band edges over many further k-points): 18 s on 16 vCPUs (Intel Xeon).", "Together these used 8.5 vCPU-minutes."]}}